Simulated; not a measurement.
{"formula": "K5Nb(CN)8", "space_group": "I-4", "property": "elastic stiffness", "method": {"name": "r²SCAN, from the stresses under small strains with the atoms relaxed, at 0 K", "program": "dft", "known_error": "In our tests of r²SCAN on semiconductors and insulators without moments, the bulk modulus was typically 6% from the measured one (167 crystals), and the shear modulus 4%, mostly too high (57)."}, "notes": ["The remaining notes are on the crystal's structure and ground state.", "The gap in r²SCAN is typically 20 to 30% too narrow, by our tests."], "caution": "Some of these results are doubtful; see the notes after them.", "structure": {"cell": {"a": 9.197, "c": 9.091}, "sites": [["K", "2a", 0, 0, 0], ["K", "8g", 0.1283, 0.2313, 0.6447], ["Nb", "2c", 0, 0.5, 0.25], ["C", "8g", 0.0341, 0.364, 0.0465], ["C", "8g", 0.0651, 0.274, 0.3077], ["N", "8g", 0.0471, 0.2963, 0.9387], ["N", "8g", 0.1006, 0.1536, 0.3303]], "relaxed_in": "r²SCAN", "starting_structure": "a measured one from the Crystallography Open Database"}, "values": {"bulk_modulus_GPa": null, "shear_modulus_GPa": null, "young_modulus_GPa": null, "poisson_ratio": null, "elastically_stable": null, "elastic_constants_GPa": null, "density_g_per_cm3": 2.14}, "ground_state": {"method": "r²SCAN", "program": "dft", "energy_above_hull_meV_per_atom": 141, "magnetic_order": "none"}, "notes_on_the_results": {"notes": ["A strain of about 1% moves atoms by up to 0.25 Å, too far for the stresses to be taken as linear in it, so there are no reliable elastic constants. The crystal is very soft along that motion, or unstable. Atoms of the site K1, counting that element's sites in the structure's order, move furthest, one of them roughly along c, under the strain ε₁ = +1% (x along a and y in the plane of a and b).", "A linear fit to the stresses all the same gives, in GPa, C₁₁ = 28.4, C₁₂ = 32.3, C₁₃ = 14.0, C₃₃ = 54.3, C₄₄ = 8.0, C₆₆ = 6.1, C₁₆ = 8.9 (atoms relaxed under strains of about 1%, x along a and y in the plane of a and b). By those the crystal would be mechanically unstable, but such a fit can't show that it is. These numbers may be far off, and don't count as results."]}, "run_times": {"this_property": ["r²SCAN relaxation in a fixed cell for the elastic constants, 4 runs (22 atoms, 4×4×4 k-mesh): from 27 s (6 steps) to 44 s (7 steps) on 16 vCPUs (AMD EPYC), summing to 2.3 min."]}}